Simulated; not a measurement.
{"formula": "YCr3(BO3)4", "space_group": "R32", "property": "band gap and magnetic moments under pressure", "method": {"name": "r²SCAN+U (U = 1 eV on Cr), from cells of slightly less and more volume with the shape and atoms relaxed, at 0 K", "program": "dft", "known_error": "In our tests of r²SCAN on nine mostly stiff crystals without moments, the gap's dE/d ln V was on average 1.0 eV from the measured one and its dE/dP 7 meV per GPa, though a soft crystal's error per GPa can be many times that, and those tests say nothing of a magnet's slopes."}, "notes": ["The remaining notes are on the crystal's structure and ground state.", "In our tests on oxides, the gap in r²SCAN with a U missed measured ones by 0.5 eV on average, and was about as often too wide as too narrow.", "r²SCAN+U can choose the wrong magnetic order, or give one to a crystal that really has none."], "structure": {"cell": {"a": 9.474, "c": 7.484}, "sites": [["Y", "3a", 0, 0, 0], ["Cr", "9d", 0.5547, 0, 0], ["B", "3b", 0, 0, 0.5], ["B", "9e", 0.4441, 0, 0.5], ["O", "9e", 0.5897, 0, 0.5], ["O", "9e", 0.8549, 0, 0.5], ["O", "18f", 0.0283, 0.2134, 0.1814]], "relaxed_in": "r²SCAN+U (U = 1 eV on Cr)", "starting_structure": "a guess, made by putting other elements into a known structure and scaling its cell"}, "values": {"gap_slope_with_pressure_meV_per_GPa": 21.7, "gap_slope_with_log_volume_eV": -4.02, "least_direct_gap_slope_with_log_volume_eV": -4.49, "log_moment_slope_with_log_volume": 0.15, "hydrostatic_bulk_modulus_GPa": 185}, "ground_state": {"method": "r²SCAN+U", "program": "dft", "energy_above_hull_meV_per_atom": 14, "band_gap_eV": 3.22, "magnetic_order": "ferromagnetic"}, "notes_on_the_results": {"notes": ["With 2% less and more volume (steps of 0.02 in ln V), and the shape and atoms relaxed, in the same magnetic order, the pressure changes by +3.85 and −3.54 GPa, which is a bulk modulus of 185 GPa. Each 1% of volume changes a by 0.21% and c by 0.58%.", "The r²SCAN+U gap changes by +80 meV when squeezed and by −81 meV when stretched, so dE/d ln V is −4.02 eV and dE/dP is 21.7 meV per GPa.", "The least direct gap changes by +88 meV when squeezed and by −92 meV when stretched, so its dE/d ln V is −4.49 eV and its dE/dP is 24.3 meV per GPa.", "The integral of the spin density's size, which is 0.47 μB per atom, changes by −0.28% when squeezed and by +0.30% when stretched, so d ln m/d ln V is 0.15. The net moment doesn't change."]}, "run_times": {"this_property": ["r²SCAN+U relaxation in a fixed cell, 5 runs (20 atoms, 6×6×6 k-mesh, spin-polarised): from 19 s (2 steps) to 44 s (5 steps) on 16 vCPUs (AMD EPYC), summing to 2.5 min.", "r²SCAN+U single point with band energies, 3 runs (20 atoms, 6×6×6 k-mesh, bands at 33 k-points, spin-polarised): 16 to 19 s each on 16 vCPUs (AMD EPYC), summing to 52 s.", "Together these used 54 vCPU-minutes."]}}